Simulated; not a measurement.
{"formula": "Na2BaSi2O6", "space_group": "P2_1", "property": "effective masses", "method": {"name": "r²SCAN without spin–orbit coupling or phonons, as the bare bands' conductivity masses, averaged over each edge's carriers at 300 K", "program": "The DFT code and BoltzTraP2 26.3.1", "known_error": "We have no test on bands as narrow as its holes', whose masses depend strongly on the functional, and whose real carriers often hop as small polarons, while in our tests the electrons' masses of 12 semiconductors were 8% off HSE06's."}, "notes": ["A carrier's mass is the harmonic mean over directions.", "The distance to the next band is the least at one k-point, among the states within 0.1 eV of the edge.", "Coordinates of k are in the reciprocal axes of the conventional cell.", "The remaining notes are on the crystal's structure and ground state.", "The gap in r²SCAN is typically 20 to 30% too narrow, by our tests."], "values": {"electron_mass_mₑ": 0.47, "electron_masses_by_direction_mₑ": {"at 21° from the normal to the bc plane": 0.46, "along b": 0.47, "at 5° from [10−1]": 0.48}, "electron_density_of_states_mass_mₑ": 0.46, "effective_density_of_conduction_states_at_300_K_per_cm3": 7.9e+18, "conduction_bottom_at": "Γ", "distance_to_the_next_conduction_band_eV": 0.76, "hole_mass_mₑ": 4.6, "hole_masses_by_direction_mₑ": {"normal to the bc plane": 2.2, "along c": 9.3, "along b": 13}, "hole_density_of_states_mass_mₑ": 8.1, "effective_density_of_valence_states_at_300_K_per_cm3": 5.8e+20, "valence_top_at": "zone-boundary point k = (0, 0, 0.5)", "distance_to_the_next_valence_band_eV": 0.02}, "structure": {"cell": {"a": 5.708, "b": 4.77, "c": 11.366, "beta": 91.47}, "sites": [["Na", "2a", 0.1818, -0.0022, 0.4851], ["Na", "2a", 0.3006, 0.5, 0.3211], ["Ba", "2a", 0.2518, 1.0121, 0.0971], ["Si", "2a", 0.2206, 0.9488, 0.8042], ["Si", "2a", 0.3218, 0.4567, 0.652], ["O", "2a", 0.0128, 0.5282, 0.1276], ["O", "2a", 0.1739, 0.6247, 0.7549], ["O", "2a", 0.2248, 0.5182, 0.5214], ["O", "2a", 0.2532, 0.1224, 0.679], ["O", "2a", 0.4024, 0.002, 0.3221], ["O", "2a", 0.4572, 0.9756, 0.8826]], "relaxed_in": "r²SCAN", "starting_structure": "a measured one from the Crystallography Open Database"}, "ground_state": {"method": "r²SCAN", "program": "dft", "energy_above_hull_meV_per_atom": 8, "magnetic_order": "none"}, "notes_on_the_results": {"notes": ["The valence band comes within 0.02 eV of its top at Γ too."]}, "run_times": {"this_property": ["r²SCAN single point with band energies, 6 runs (22 atoms, 32 k-points): from 13 s (bands at 42 k-points) to 40 s (bands at 283 k-points) on 16 vCPUs (AMD EPYC), summing to 2.9 min.", "BoltzTraP2, band interpolation and Boltzmann transport (22 atoms, 7 bands, 604 irreducible k-points): 30 s on 4 vCPUs (AMD EPYC).", "Together these used 48 vCPU-minutes."]}}